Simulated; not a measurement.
{"series": "Si2H6* + Br* → SiH3SiH2* + HBr* on C54-TiSi₂(111)", "what_changes": "the layer that covers the face", "about": "These values are gathered from the members' own records, and the series may have further members that aren't given here. A pair of members is compared in the methods that have both. The methods disagree on it if two put it in opposite orders, each by more than any stated margin, and it's otherwise too close to tell if one is within that margin. Signs are counted likewise. A percentage is null where the mean size is within the margin. Agreement between methods doesn't show that they're right.", "quantities": [{"quantity": "the top above the reactants, in eV", "methods_and_checks": ["Plane-wave PAW DFT. rev-vdW-DF2 made the structures and vibrations, from starts that learned potentials proposed, and r²SCAN+rVV10, optB88-vdW and RPBE are single points on those structures. optB88-vdW is close kin to rev-vdW-DF2, so their agreement shows little. RPBE has no dispersion, so it binds large fragments too weakly, to the slab and to each other. A star marks what is adsorbed. Energies are electronic, with no zero-point energy unless they say so. PET-MAD ran with D3 dispersion. A covered cell keeps its whole layer, and no barrier to getting through that is counted. Against 15 barriers of small molecules on Ru, Rh, Ir and NiAl, derived from measurements (three are those of functionals that match molecular beams, one of them RPBE), the mean absolute error was 0.41 eV (46% of the mean size) in rev-vdW-DF2, 0.50 (55%) in r²SCAN+rVV10, 0.35 (39%) in optB88-vdW and 0.16 (18%) in RPBE. On average rev-vdW-DF2 put the 7 from the gas 0.56 eV (77%) too low, the 5 splittings on the surface 0.29 eV (31%) too low and the 3 recombinations 0.28 eV (22%) too high. In rev-vdW-DF2, 29 differences between them of over 0.2 eV (0.87 on average) were 58% off, and 86% had the right sign. So rev-vdW-DF2 missed our pass mark (0.2 eV and 25%, with differences under 50% off and 85% right in sign). RPBE met it. Trends between faces are barely tested. No measured case had a halogen, a precursor or a large ligand, or was on Mo or a silicide. That check is of clean faces. Among spectators only two values were checked, water's binding among O on Ru and CO's barrier to burning among O on Rh (with 0.44 of a layer, against the measured 0.5), and the mean absolute error was 0.18 eV (20% of the mean size) in rev-vdW-DF2, 0.33 (37%) in r²SCAN+rVV10, 0.18 (21%) in optB88-vdW and 0.27 (30%) in RPBE. These are too few for a pass."], "members": [{"member": "none", "rev-vdW-DF2": 1.05, "r²SCAN+rVV10": 1.09, "optB88-vdW": 1.06, "RPBE": 1.03}, {"member": "Br*, 12 in the cell, or 8.8 a nm²", "note": "Its own record lists doubts. ", "rev-vdW-DF2": 2.14, "r²SCAN+rVV10": 2.16, "optB88-vdW": 2.24, "RPBE": 2.53}], "agreement": {"margin": 0.05, "all methods but RPBE": {"on_each_member's_sign": {"agree": 2, "disagree": 0}, "on_each_pair's_order": {"agree": 1, "disagree": 0}}, "all methods": {"on_each_member's_sign": {"agree": 2, "disagree": 0}, "on_each_pair's_order": {"agree": 1, "disagree": 0}}, "r²SCAN+rVV10 against rev-vdW-DF2": {"on_each_member's_sign": {"agree": 2, "disagree": 0}, "on_each_pair's_order": {"agree": 1, "disagree": 0}, "mean_difference": 0.03, "mean_absolute_difference_as_percent_of_the_mean_size": 1.9, "mean_absolute_difference_in_changes_between_members_as_percent_of_their_mean_size": 1.8}, "optB88-vdW against rev-vdW-DF2": {"on_each_member's_sign": {"agree": 2, "disagree": 0}, "on_each_pair's_order": {"agree": 1, "disagree": 0}, "mean_difference": 0.055, "mean_absolute_difference_as_percent_of_the_mean_size": 3.4, "mean_absolute_difference_in_changes_between_members_as_percent_of_their_mean_size": 8.3}, "RPBE against rev-vdW-DF2": {"on_each_member's_sign": {"agree": 2, "disagree": 0}, "on_each_pair's_order": {"agree": 1, "disagree": 0}, "mean_difference": 0.185, "mean_absolute_difference_as_percent_of_the_mean_size": 12.9, "mean_absolute_difference_in_changes_between_members_as_percent_of_their_mean_size": 37.6}}}]}